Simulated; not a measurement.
{"formula": "Gd3NbO4S3", "space_group": "Pna2_1", "property": "refractive index and optical absorption", "method": {"name": "r²SCAN by independent particles, moved to HSE06's gap, without excitons, local fields, phonons or spin–orbit coupling", "program": "dft", "known_error": "We have no test on magnets, and in our tests on 54 other crystals with direct gaps over 1.2 eV, it missed the refractive index measured below the gap by 3% on average."}, "notes": ["In a magnet one shift for all transitions is crude, and those within an ion's own shell, which colour many such crystals, are missing. r²SCAN misplaces the f levels of Gd, so the transitions from or to them are unreliable.", "The onsets share the error of HSE06's gap. In our tests on 25 oxides of early transition metals to which it gave 2 to 4 eV, HSE06 missed the measured gap, mostly an edge of absorption, by 0.4 eV on average, and was usually too wide.", "The remaining notes are on the crystal's structure and ground state.", "The gap in r²SCAN is typically 20 to 30% too narrow, by our tests.", "r²SCAN can choose the wrong magnetic order, or give one to a crystal that really has none."], "caution": "The crystal's structure or ground state is in some doubt; see the notes after the results.", "structure": {"cell": {"a": 6.651, "b": 14.26, "c": 7.595}, "sites": [["Gd", "4a", 0.2172, 0.1558, 0], ["Gd", "4a", 0.2237, 0.918, 0.2441], ["Gd", "4a", 0.2267, 0.1644, 0.4892], ["Nb", "4a", 0.1802, 0.9279, 0.756], ["O", "4a", 0.1161, 0.8684, 0.9723], ["O", "4a", 0.1225, 0.887, 0.523], ["O", "4a", 0.1344, 0.0721, 0.2536], ["O", "4a", 0.1426, 0.0621, 0.7382], ["S", "4a", 0.0017, 0.2729, 0.7515], ["S", "4a", 0.0253, 0.4938, 0.4692], ["S", "4a", 0.0481, 0.2972, 0.2364]], "relaxed_in": "r²SCAN", "starting_structure": "a measured one from the Crystallography Open Database"}, "values": {"refractive_index_at_long_wavelengths": 2.45, "electronic_permittivity": 5.98, "refractive_index_at_589_nm": 2.56, "refractive_index_at_589_nm_by_polarisation": {"along a": 2.57, "along b": 2.53, "along c": 2.58}, "birefringence_at_long_wavelengths": 0.039, "birefringence_at_589_nm": 0.045, "abbe_number": 17, "onset_of_direct_absorption_at_1_per_μm_eV": 3.54, "onset_above_band_gap_eV": 0.13, "onset_of_direct_absorption_at_10_per_μm_eV": 3.65, "direct_absorption_at_589_nm_per_μm": 0, "efficiency_of_an_ideal_solar_cell_0.5_μm_thick_by_direct_absorption_percent": 1.2}, "ground_state": {"method": "r²SCAN", "program": "dft", "energy_above_hull_meV_per_atom": 0, "magnetic_order": "antiferromagnetic", "kind_of_order_is_decided_in_this_method": false}, "notes_on_the_results": {"notes": ["Every transition is moved up by 0.76 eV, which makes the least direct gap 3.41 eV, as in HSE06. That is also its band gap.", "The transition across r²SCAN's least direct gap, at Γ, is weak: its Kane energy 2|p|²/m is 0.03 eV, as a mean over polarisations (0.00 along a, 0.09 along b and 0.00 along c). The first transition at that point whose mean Kane energy is 1 eV or more lies 1.11 eV higher.", "The polarisations' onsets lie close together: their spread, from where one reaches 1 per μm to where all do, is 0.01 eV.", "Up to 10 eV, the mean ε₂, smoothed by 0.1 eV, has a peak of 8.9 at 7.2 eV.", "The remaining notes are on the crystal's structure and ground state.", "The magnetic order is undecided, since the lowest states are too close to rank with confidence."]}, "run_times": {"this_property": ["HSE06 single point with band energies (44 atoms, 8 k-points, bands at 4 k-points, spin-polarised): 80 s on 32 vCPUs (AMD EPYC).", "r²SCAN single point with independent-particle optics (44 atoms, 60 k-points, 30-point k-mesh for the optics, 528 bands, k·p interpolation between the k-points, spin-polarised): 5.6 min on 16 vCPUs (AMD EPYC).", "r²SCAN single point with independent-particle optics (44 atoms, 60 k-points, 1 k-point for the optics, 237 empty bands, spin-polarised): 8.7 min on 16 vCPUs (AMD EPYC).", "Together these used 4.5 vCPU-hours."]}}